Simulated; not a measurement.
{"series": "Guests making the same hops into vacancies of amorphous MoN, in which only the guest changes", "guest": "Zn", "host": "amorphous MoN", "what": "One Zn atom on a site of Mo, hopping into a vacancy of that site's element beside it. A real glass needn't diffuse by vacancies, which can close up, above all when it's warm.", "method": "Plane-wave PAW DFT in our DFT code, in neutral cells at the host's own lattice, with a Gaussian smearing of 0.1 eV and no vibrational terms. r²SCAN relaxed the atoms to about 0.025 eV/Å, and ran climbing-image elastic bands to 0.06, at the one k-point (¼, ¼, ¼) and without the program's default test that a top has only one unstable direction. Its energies are single points with a search for lower electronic states, on a shifted 2×2×2 mesh, with a smooth cutoff centred on 510 eV, and are extrapolated to no smearing. PBEsol and RPBE have the same structures, scaled to the host's volume in that functional, with no relaxation or search of their own, so a very low barrier can come out negative. They start from r²SCAN's state, or for a foreign guest from V to Ni afresh, with a moment on it.", "search": "The learned potential PET-MAD-S 1.6 tried 24 random vacancies, each with up to three of its nearest like atoms. 24 stayed open at both ends of a hop with a barrier, and each took its easiest such hop. r²SCAN ran 12 of them for the host's own atom, and these are among those that it confirmed. So they aren't a fair sample of all its sites, and probably favour that atom over a guest. A guest starts from that atom's band. The potential also relaxed three bowed paths for it, and r²SCAN ran the lowest that went another way, if that was about as low. Other neighbours' hops, and the vacancy's way back round the guest, weren't tried.", "definitions": "The substitution energy is that of exchanging a host atom for the guest, with both elements as reservoirs. It and the binding count from any lower state to which the host relaxed once its atom was put back (host_settled_by_eV). A vacancy's formation energy is against its own element too. The binding is positive where the guest makes the vacancy cheaper to form. The barrier is the path's top over its start. The activation over the host's own atom is the guest's barrier, less that atom's on the same hop and less the binding. An element's reference is its crystal, relaxed in each functional: hexagonal close-packed Zn; body-centred cubic Mo. A rate is (kT/h) exp(−barrier/kT), with that prefactor assumed, for a guest that is already at the start. It ignores the hop back, and so is no rate of diffusion. Neighbours lie within 0.45 Å of the sum of the two covalent radii. Charges and volumes are Bader's, and are null where the program warned of unstable basins at or beside the guest, and for Be, whose charges proved erratic. Moments are Hirshfeld's, and in a host that is otherwise no magnet a small one on the cell alone may be an artefact. atoms_near lists those within 3.6 Å of the guest, by their x, y and z from it in Å. band is at the one k-point, and gives each image's distance of the guest from its start in Å, and its energy in eV. Of the other bands, an unfinished one was usually stopped as too high, so its top is no saddle, and one to no well ends under 0.05 eV below its top. band's_warnings are the program's own codes. estimated_change_at_a_relaxed_volume_eV comes from the pressures and the bulk modulus, and isn't included in any value.", "lab_check": "This sort of host hasn't been checked. In metallic glasses, changes between guests in the main method's mean activation over the host's own atom missed those in measured activation energies of diffusion by 105% of their size.", "known_errors": "Sites differ, and one guest's barriers in one host scatter by a median 60% of their mean. A missed path leaves a barrier too high. Twice as many bowed paths from another seed moved 48 barriers by a mean of 0.000 eV (0.0% of their mean size). Going from the one k-point to the mesh moved 1309 barriers of voids and vacancies by a mean of 0.05 eV (5% of their mean size), and a 3×3×3 mesh then moved 16 voids' barriers by a mean of 0.02 eV (1% of their mean size). VASP's r²SCAN, on the same structures, differed from 23 barriers by a mean of 0.005 eV (0.5% of their mean size). The test of a top's order left 13 voids' barriers unchanged, 12 of them in metallic glasses. Three more, in trial cells of nitrides, gave no comparison, as the repeat found a lower start. No larger cell was tried.", "the_host": {"cells": "3 periodic cells with no surface, chosen from four or five for a low energy and no strong Bragg peak, though so small a cell can be partly ordered or demixed. Learned potentials quenched them from the melt (NEP89, under 1 GPa, at about 400 K/ps; PET-MAD-S 1.6 at about 200 K/ps), with springs to keep hot anions from pairing. The learned PET-MAD-S 1.6 annealed each briefly and kept whichever of 430 or more local disturbances, swaps of unlike atoms among them, lowered it, and r²SCAN relaxed it to about zero stress. Such a glass can still settle further, and a deposited film can be more porous, less pure or crystalline.", "atoms_in_a_cell": {"Mo": 56, "N": 56}, "in_r²SCAN_without_spin": {"density_g_cm3": 7.95, "one_cell's_rough_bulk_modulus_GPa": 240, "states_at_the_Fermi_level_per_eV_and_atom": 0.39, "mean_Bader_charges_e": {"Mo": 1.4, "N": -1.4}}}, "over_the_hops": {"on_Mo_sites": {"substitution_energy_eV": {"count": 4, "mean": {"r²SCAN": 1.42, "PBEsol": 1.64, "RPBE": 1.5}, "r²SCAN's_range": [0.62, 1.71], "r²SCAN's_standard_error": 0.27, "methods'_agreement_beyond_0.05_eV": {"on_each_member's_sign": {"agree": 4, "disagree": 0}, "on_each_pair's_order": {"agree": 3, "disagree": 0, "too_close_to_tell": 3}}}, "binding_to_the_vacancy_eV": null, "barrier_eV": {"count": 2, "mean": {"r²SCAN": 0.52, "PBEsol": 0.57, "RPBE": 0.44}, "r²SCAN's_range": [0.35, 0.68], "r²SCAN's_standard_error": 0.17, "methods'_agreement_beyond_0.05_eV": {"on_each_member's_sign": {"agree": 2, "disagree": 0}, "on_each_pair's_order": {"agree": 1, "disagree": 0}}}, "activation_over_the_host's_own_atom_eV": null}}, "hops": [{"hop": 1, "cell": 1, "between_sites_of": "Mo", "no_binding": "Beside the vacancy the guest led to an arrangement that is lower for the host's own atom too, and that gain would count as binding.", "doubts": ["Some of these results are doubtful; see the notes after them."], "barrier_eV": {"r²SCAN": 0.68, "PBEsol": 0.78, "RPBE": 0.69}, "end_over_start_eV": {"r²SCAN": -0.43, "PBEsol": -0.28, "RPBE": -0.44}, "substitution_energy_eV": {"r²SCAN": 1.71, "PBEsol": 1.92, "RPBE": 1.79}, "barrier_of_the_host's_own_atom_eV": {"r²SCAN": 0.97, "PBEsol": 1.08, "RPBE": 1.12}, "vacancy's_formation_energy_with_no_guest_eV": {"PBEsol": 2.92, "RPBE": 2.32}, "log10_of_the_hop's_rate_per_s": {"100 °C": {"r²SCAN": 3.6, "PBEsol": 2.4, "RPBE": 3.6, "spread": 1.2}, "400 °C": {"r²SCAN": 8.0, "PBEsol": 7.3, "RPBE": 8.0, "spread": 0.7}}, "in_r²SCAN": {"with_no_vacancy": {"distance_from_the_site_Å": 0.1, "neighbours": {"Mo": {"count": 8, "shortest_Å": 2.71, "mean_Å": 2.89}, "N": {"count": 3, "shortest_Å": 2.01, "mean_Å": 2.17}}, "charge_e": 0.68, "volume_Å³": 10.5, "moment_μB": 0.0}, "at_the_start": {"neighbours": {"Mo": {"count": 7, "shortest_Å": 2.69, "mean_Å": 2.9}, "N": {"count": 2, "shortest_Å": 2.1, "mean_Å": 2.1}}, "charge_e": 0.64, "volume_Å³": 11.7, "moment_μB": 0.0, "atoms_near": "N 1.60 -0.82 -1.08; N 0.45 1.94 -0.66; N -1.41 -1.91 -0.55; N 0.72 -1.74 1.63; Mo -2.67 -0.34 0.05; Mo 0.60 0.17 2.63; Mo -1.02 1.60 -2.02; Mo 2.50 -1.09 0.83; Mo 1.81 2.30 0.78; Mo 0.73 -0.44 -2.92; N -2.52 1.57 -0.78; N 0.41 2.17 2.23; Mo -1.69 -1.23 -2.42; Mo -0.89 -2.98 1.15; N -2.28 -1.69 1.97; Mo 0.05 -3.00 -1.80; Mo 3.17 0.57 -1.40"}, "at_the_top": {"neighbours": {"Mo": {"count": 7, "shortest_Å": 2.67, "mean_Å": 2.89}, "N": {"count": 3, "shortest_Å": 2.12, "mean_Å": 2.22}}, "charge_e": 0.63, "volume_Å³": 11.8, "moment_μB": 0.0, "cell's_moment_μB": 0.2}, "moving_most_across_the_top": "Mo, 5.4 Å from the guest", "at_the_end": {"neighbours": {"Mo": {"count": 7, "shortest_Å": 2.75, "mean_Å": 2.91}, "N": {"count": 3, "shortest_Å": 1.98, "mean_Å": 2.07}}, "charge_e": 0.78, "volume_Å³": 11.0, "moment_μB": 0.0}, "jump_Å": 2.71, "neighbours_left_behind": 7, "other_atoms_that_moved_over_1_Å": ["Mo 1.2"], "band": [[0.0, 0.0], [0.0, 0.14], [0.1, 0.62], [0.1, 0.48], [0.1, 0.05], [0.1, 0.18], [0.2, 0.32], [1.1, 0.12], [1.8, -0.18], [2.2, -0.31], [2.7, -0.53]], "moved_with_spin": false, "rise_in_the_cell's_pressure_from_start_to_top_GPa": -0.23, "estimated_change_at_a_relaxed_volume_eV": {"barrier": -0.01}}, "notes_on_the_results": {"doubts": ["The motion across the top is chiefly that of other atoms, so the barrier of the hopping atom's own step may differ."]}}, {"hop": 2, "cell": 1, "between_sites_of": "Mo", "no_barrier": "From both sites the guest relaxed to within 1 Å of one place, so it makes no hop between them.", "no_binding": "The guest's places with and without the vacancy are 1.9 Å apart, so the difference between two sites would count as binding.", "doubts": ["At the start, the guest lies over 1 Å from its place in the hop of the host's own atom."], "substitution_energy_eV": {"r²SCAN": 1.66, "PBEsol": 1.9, "RPBE": 1.77}, "barrier_of_the_host's_own_atom_eV": {"r²SCAN": 1.17, "PBEsol": 1.1, "RPBE": 1.17}, "vacancy's_formation_energy_with_no_guest_eV": {"r²SCAN": 1.93, "PBEsol": 2.22, "RPBE": 1.52}, "in_r²SCAN": {"with_no_vacancy": {"distance_from_the_site_Å": 0.3, "neighbours": {"Mo": {"count": 6, "shortest_Å": 2.77, "mean_Å": 2.91}, "N": {"count": 5, "shortest_Å": 2.0, "mean_Å": 2.12}}, "charge_e": 1.19, "volume_Å³": 8.5, "moment_μB": 0.0}, "at_the_start": {"neighbours": {"Mo": {"count": 4, "shortest_Å": 2.89, "mean_Å": 2.98}, "N": {"count": 4, "shortest_Å": 1.95, "mean_Å": 2.05}}, "charge_e": 1.18, "volume_Å³": 10.8, "moment_μB": 0.0, "atoms_near": "N 0.87 -1.74 -0.07; N -1.86 0.59 -0.42; N 0.05 1.64 1.29; N 1.45 1.00 -1.23; Mo -1.57 2.43 0.07; Mo 2.40 -1.24 -1.25; Mo 0.97 2.82 -0.15; N 0.59 -1.12 2.76; Mo -2.78 -1.16 -0.44; N -1.67 -1.84 -1.98; Mo 1.77 -2.26 1.60; N -2.49 -1.89 1.32; Mo 0.46 2.19 -2.62; N 1.36 -1.29 -2.90; Mo -1.10 1.71 2.82"}}}, {"hop": 3, "cell": 2, "between_sites_of": "Mo", "no_binding": "Beside the vacancy the guest led to an arrangement that is lower for the host's own atom too, and that gain would count as binding.", "doubts": ["Some of these results are doubtful; see the notes after them."], "barrier_eV": {"r²SCAN": 0.35, "PBEsol": 0.36, "RPBE": 0.2}, "end_over_start_eV": {"r²SCAN": -0.06, "PBEsol": 0.01, "RPBE": -0.13}, "substitution_energy_eV": {"r²SCAN": 0.62, "PBEsol": 0.85, "RPBE": 0.67}, "barrier_of_the_host's_own_atom_eV": {"r²SCAN": 1.79, "PBEsol": 1.87, "RPBE": 1.65}, "vacancy's_formation_energy_with_no_guest_eV": {"r²SCAN": 1.06, "PBEsol": 1.34, "RPBE": 0.83}, "log10_of_the_hop's_rate_per_s": {"100 °C": {"r²SCAN": 8.2, "PBEsol": 8.0, "RPBE": 10.2, "spread": 2.2}, "400 °C": {"r²SCAN": 10.5, "PBEsol": 10.5, "RPBE": 11.7, "spread": 1.2}}, "in_r²SCAN": {"with_no_vacancy": {"distance_from_the_site_Å": 0.6, "neighbours": {"Mo": {"count": 6, "shortest_Å": 2.71, "mean_Å": 2.88}, "N": {"count": 3, "shortest_Å": 2.08, "mean_Å": 2.18}}, "charge_e": 0.6, "volume_Å³": 11.7, "moment_μB": 0.0, "cell's_moment_μB": 0.2}, "at_the_start": {"neighbours": {"Mo": {"count": 5, "shortest_Å": 2.77, "mean_Å": 2.99}, "N": {"count": 3, "shortest_Å": 2.06, "mean_Å": 2.12}}, "charge_e": 0.85, "volume_Å³": 11.7, "moment_μB": 0.0, "cell's_moment_μB": 0.4, "atoms_near": "N -0.84 -1.63 0.95; N 0.59 -1.53 -1.37; N -1.21 0.55 -1.70; N -0.85 2.21 0.56; Mo 0.88 2.17 1.49; Mo 2.28 -1.76 -0.49; N 1.95 -1.65 1.44; Mo -0.24 2.60 -1.37; Mo -0.55 -3.05 -0.61; Mo 2.75 1.31 -0.87; Mo -0.72 -1.24 -2.89; N 1.43 1.90 -2.23; Mo -2.70 -1.21 1.54; Mo -3.04 -0.22 -1.38; N -3.20 0.67 1.02; N 1.36 0.77 3.06; Mo 2.89 0.01 1.87; N 2.80 1.84 1.01; Mo -2.09 1.94 2.13"}, "at_the_top": {"neighbours": {"Mo": {"count": 6, "shortest_Å": 2.69, "mean_Å": 2.99}, "N": {"count": 2, "shortest_Å": 2.12, "mean_Å": 2.24}}, "charge_e": 0.56, "volume_Å³": 14.5, "moment_μB": 0.0}, "moving_most_across_the_top": "the guest", "at_the_end": {"neighbours": {"Mo": {"count": 7, "shortest_Å": 2.71, "mean_Å": 2.93}, "N": {"count": 2, "shortest_Å": 2.07, "mean_Å": 2.12}}, "charge_e": 0.65, "volume_Å³": 13.0, "moment_μB": 0.0}, "jump_Å": 2.46, "neighbours_left_behind": 7, "other_atoms_that_moved_over_1_Å": [], "band": [[0.0, 0.0], [0.0, 0.04], [0.2, 0.17], [0.2, 0.3], [0.2, 0.21], [0.4, 0.23], [0.8, 0.32], [1.1, 0.35], [1.6, 0.3], [2.1, 0.08], [2.5, -0.06]], "moved_with_spin": false, "rise_in_the_cell's_pressure_from_start_to_top_GPa": 0.46, "estimated_change_at_a_relaxed_volume_eV": {"barrier": 0.0}}, "notes_on_the_results": {"doubts": ["At the start, a host atom lies over 1 Å from its place in the hop of the host's own atom.", "At the end, a host atom lies over 1 Å from its place in the hop of the host's own atom."]}}, {"hop": 4, "cell": 3, "between_sites_of": "Mo", "no_barrier": "From both sites the guest relaxed to within 1 Å of one place, so it makes no hop between them.", "no_binding": "The guest's places with and without the vacancy are 2.0 Å apart, so the difference between two sites would count as binding.", "doubts": ["At the start, the guest lies over 1 Å from its place in the hop of the host's own atom."], "substitution_energy_eV": {"r²SCAN": 1.7, "PBEsol": 1.88, "RPBE": 1.75}, "barrier_of_the_host's_own_atom_eV": {"r²SCAN": 1.16, "PBEsol": 1.19, "RPBE": 1.07}, "vacancy's_formation_energy_with_no_guest_eV": {"PBEsol": 1.6, "RPBE": 0.71}, "in_r²SCAN": {"with_no_vacancy": {"distance_from_the_site_Å": 0.5, "neighbours": {"Mo": {"count": 6, "mean_Å": 2.86}, "N": {"count": 4, "shortest_Å": 2.01, "mean_Å": 2.13}}, "charge_e": 0.9, "volume_Å³": 10.3, "moment_μB": 0.0}, "at_the_start": {"neighbours": {"Mo": {"count": 3, "shortest_Å": 2.78, "mean_Å": 2.93}, "N": {"count": 4, "shortest_Å": 1.9, "mean_Å": 2.06}}, "charge_e": 1.17, "volume_Å³": 10.4, "moment_μB": 0.0, "cell's_moment_μB": 0.8}}}], "run_times": ["r²SCAN relaxations and elastic bands in our DFT code, for a hop into a vacancy, 8 runs (111 atoms): 18 to 77 s each on one H100.", "searches for lower electronic states, and single points in r²SCAN, PBEsol and RPBE, in our DFT code, 6 runs (111 to 112 atoms): 28 to 104 s each on one H200.", "a search for paths on the learned potential PET-MAD-S 1.6, 4 runs (111 atoms): 152 to 871 s each on 4 vCPUs (AMD EPYC).", "searches for lower electronic states, and single points in r²SCAN, PBEsol and RPBE, in our DFT code, 9 runs (111 to 112 atoms): 32 to 113 s each on one H100.", "r²SCAN relaxations in our DFT code, of a guest on the host's site, 4 runs (112 atoms): 237 to 324 s each on 8 vCPUs (Intel Xeon).", "r²SCAN relaxation of an element's crystal in our DFT code, 2 runs (1 to 2 atoms): 9 s each on 8 vCPUs (AMD EPYC).", "PBEsol relaxation of an element's crystal in our DFT code, 2 runs (1 to 2 atoms): 6 to 7 s each on 8 vCPUs (AMD EPYC).", "RPBE relaxation of an element's crystal in our DFT code, 2 runs (1 to 2 atoms): 6 to 7 s each on 8 vCPUs (AMD EPYC)."]}